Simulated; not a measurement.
{"formula": "BaFeC", "space_group": "P4/nmm", "property": "magnetocrystalline anisotropy and orbital moments", "method": {"name": "r²SCAN with spin–orbit coupling, by second variation with a local stand-in for r²SCAN's exchange–correlation kernel in the spins' response", "program": "dft", "known_error": "On 20 ferromagnetic metals in our tests, given their measured structures and orders, it had the measured easy direction for 15 and the anisotropy constant within a factor of two for 10, but another order can reverse its sign."}, "notes": ["In the calculated order, spins are opposed in all of the Fe–Fe pairs at 2.53 Å and in none at 3.57 Å. The real crystal's pattern can be another.", "Orbital moments are means over a site's atoms, within atomic spheres, in second variation, and positive where parallel to the atom's spin.", "The finest k-mesh has 11,664 points, with 77 empty bands and a smearing of 0.1 eV.", "The anisotropy is for 0 K, and includes the dipolar energy. We haven't tested the orbital moments against measurements.", "The remaining notes are on the crystal's structure and ground state.", "r²SCAN puts the magnetic metals Cr, Fe and Co too low in energy beside many of their compounds, so one that has been made can seem unstable, most of all where that element is among its competing phases.", "r²SCAN+rVV10 can give a metal moments that are too large, or that the real one lacks, and can choose the wrong order."], "structure": {"origin_choice": 2, "cell": {"a": 3.571, "c": 9.58}, "sites": [["Ba", "2c", 0.25, 0.25, 0.2796], ["Fe", "2a", 0.75, 0.25, 0], ["C", "2c", 0.25, 0.25, 0.9172]], "relaxed_in": "r²SCAN+rVV10", "starting_structure": "a calculated one from the Alexandria database"}, "values": {"anisotropy_constant_MJ_per_m3": 0.56, "anisotropy_energy_meV_per_magnetic_atom": 0.21, "easy_axis": "c", "direction_is_clear_of_the_k_point_error": true, "orbital_moments_μB": {"spins along c": {"Fe": 0.019}, "spins along a": {"Fe": 0.045}}}, "ground_state": {"method": "r²SCAN+rVV10", "program": "dft", "energy_above_hull_meV_per_atom": 177, "magnetic_order": "antiferromagnetic"}, "notes_on_the_results": {"notes": ["Spin–orbit coupling is added to the collinear state by second variation. In r²SCAN the spin moments within atomic spheres are Fe ±1.56 μB.", "The easy axis is c. Spins at right angles to it, along a, cost 0.214 meV per magnetic atom more, so K = 0.56 MJ/m³, to within about 0.03 from the k-points and their smearing.", "In meV per magnetic atom, the energy along a less that along c is made of +0.194 from spin–orbit coupling in second variation and +0.020 from the dipolar fields of every atom's moment (without a sample's shape). Half the change in each element's spin–orbit energy is Ba +0.107, Fe +0.072, C +0.001. That splits what two elements cause together equally between them, and would add up to the first part if second order were exact."]}, "run_times": {"this_property": ["r²SCAN single point with force-theorem magnetic anisotropy (6 atoms, 432 k-points, spin-polarised): 2.8 min on 4 vCPUs (Intel Xeon).", "r²SCAN single point with force-theorem magnetic anisotropy, 2 runs (6 atoms, 432 k-points, spin-polarised): 71 s (3,456-point k-mesh for the non-self-consistent bands) and 6.3 min (11,664-point k-mesh for the non-self-consistent bands) on 16 vCPUs.", "pymatgen, Ewald sums of magnetic dipoles: 1 s on 4 vCPUs (AMD EPYC).", "Together these used 2.2 vCPU-hours."]}}